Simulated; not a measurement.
{"formula": "Mo8Cr", "space_group": "I4/mmm", "property": "plasma frequency and Fermi velocity", "method": {"name": "r²SCAN", "program": "The DFT code and BoltzTraP2 26.3.1", "known_error": "In our tests on 28 metals, its plasma frequencies missed the measured ones by 13% in the median and were mostly too high, most of all in the magnets Fe and FeSn, at 1.7 and 2.6 times the measured."}, "notes": ["The sums over the Fermi surface are at 300 K, without spin–orbit coupling. The plasma frequency is Drude's, unscreened. All electrons are taken to have one mean free path λ, which isn't calculated. Correlations that make electrons heavier are left out.", "These are the figures of the magnetic order that is given, and can change much with that order.", "The remaining notes are on the crystal's structure and ground state.", "r²SCAN puts the magnetic metals Cr, Fe and Co too low in energy beside many of their compounds, so one that has been made can seem unstable, most of all where that element is among its competing phases.", "r²SCAN can give a metal moments that are too large, or that the real one lacks, and can choose the wrong order."], "caution": "Some of these results are doubtful; see the notes after them.", "structure": {"cell": {"a": 9.375, "c": 3.129}, "sites": [["Mo", "8h", 0.3348, 0.3348, 0], ["Mo", "8i", 0.3311, 0, 0], ["Cr", "2a", 0, 0, 0]], "relaxed_in": "r²SCAN", "starting_structure": "a calculated one from the Alexandria database"}, "values": {"plasma_frequency_eV": 5.1, "rms_fermi_velocity_1e5_m_per_s": 5.69, "resistivity_times_mean_free_path_1e-16_ohm_m2": 12.0, "lowest_plasma_frequency_eV": 4.86, "highest_plasma_frequency_eV": 5.55, "resistivity_times_mean_free_path_along_best_axis_1e-16_ohm_m2": 10.5, "resistivity_times_mean_free_path_along_worst_axis_1e-16_ohm_m2": 12.9}, "ground_state": {"method": "r²SCAN", "program": "dft", "energy_above_hull_meV_per_atom": 63, "magnetic_order": "antiferromagnetic"}, "notes_on_the_results": {"notes": ["The plasma frequency is 4.86 eV in the ab plane and 5.55 along c, with a root mean square of 5.10. On their own k-mesh, these sums have 0.47 states per eV and atom at the Fermi level.", "The resistivity times λ is 12.9 × 10⁻¹⁶ Ω m² in the ab plane and 10.5 along c, with a harmonic mean of 12.0.", "A check of the slopes at some points suggests that the interpolation makes the plasma frequency about 5% too low."]}, "run_times": {"this_property": ["r²SCAN single point with band energies, 53 runs (18 atoms, 324 k-points, spin-polarised): from 26 s (bands at 42 k-points) to 1.9 min (bands at 341 k-points) on 16 vCPUs, summing to 76 min.", "BoltzTraP2, band interpolation and Boltzmann transport, 5 runs (18 atoms, 34 bands): from 12 s (42 irreducible k-points) to 35 s (1,316 irreducible k-points) on 4 vCPUs (AMD EPYC), summing to 97 s.", "BoltzTraP2, band interpolation and Boltzmann transport, 2 runs (18 atoms, 34 bands): 1.9 min (3,454 irreducible k-points) and 7.8 min (9,225 irreducible k-points) on 32 vCPUs (AMD EPYC).", "Together these used 25 vCPU-hours."]}}